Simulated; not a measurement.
{"material": "amorphous Si₉₄La₆ oxide", "family": "silicate, aluminate and oxynitride glasses", "design": {"Al": 0, "Mg": 0, "Sr": 0, "La": 6, "Y": 0, "Sc": 0, "Ta": 0, "Ti": 0, "nitrogen": 0}, "nominal_atomic_percent": {"Si": 31.65, "La": 2.02, "O": 66.33}, "method": "A learned potential (a NEP fitted to r²SCAN) cooled 16 melts of about 400 atoms from 4140 K at 7 K/ps in LAMMPS. Anions were kept from pairing in the melts, and any percentage of N in the name is of the anions. The densities and neighbours are the potential's, at 300 K, over the 16 that stayed amorphous. The mean coordination counts the anions around a cation, which lie within 3.2 Å of La and 2.1 Å of Si. The neighbours are counted in the same way. The rest are means over small cells, which the potential quenched faster. r²SCAN in the DFT code relaxed the atoms without spin, in a cell whose volume the potential had set, and HSE06 was run on the result. A gap lies between a cell's highest filled and lowest empty levels at Γ, so tail and defect states count. The formation energy is from the elements' crystals and O₂ and N₂ molecules, with no correction. The quench is many orders of magnitude faster than any real melt's, and the glass has no hydrogen or pores, so a deposited film may be denser or lighter. This composition may crystallise or unmix when it is really melted.", "check_against_measurements": {"summary": "This method's density was compared with 56 measurements on bulk silicate, aluminate and oxynitride glasses, of which 23 were new after the potential's last refit. It was 4% low on average and 11% low at worst, in the only glass with Ta, and a change between two glasses was off by 3.7% (root mean square). Only one glass had Ti, and every one with nitrogen also had Mg, Sr, Sc, Y or La. The number density is the same quantity over the known mean mass, so it has the same errors. No deposited film was compared, and nor was any gap, formation energy or coordination number.", "properties": {"density": {"bar": "met", "least_change_taken_as_resolved": "8%"}, "number density": {"bar": "met", "least_change_taken_as_resolved": "8%"}}}, "density_g_per_cm3": {"mean": 2.437, "standard_error": 0.011}, "atoms_per_nm3": {"mean": 65.866, "standard_error": 0.295}, "mean_coordination": {"mean": 4.109, "standard_error": 0.005}, "formation_energy_ev_per_atom": {"mean": -2.97, "standard_error": 0.004}, "r2scan_gap_ev": {"mean": 4.946, "standard_error": 0.086}, "hse06_gap_ev": {"mean": 6.173, "standard_error": 0.103}, "each_glass_density_g_per_cm3": [2.441, 2.474, 2.411, 2.417, 2.378, 2.487, 2.408, 2.454, 2.413, 2.481, 2.463, 2.542, 2.392, 2.431, 2.383, 2.42], "neighbours": {"La": {"O": {"number": 5.812, "distance_angstrom": 2.544}}, "Si": {"O": {"number": 4.001, "distance_angstrom": 1.625}}}, "small_cells": {"asked": 6, "relaxed": 6, "with_hse06": 6, "whose_relaxation_ended_early": 0, "with_crystalline_order": 0}, "run_times": ["a learned potential's quench at 7 K/ps in LAMMPS, 4 melts to a run, 4 runs (401 atoms): 3,170 to 3,209 s each on 4 vCPUs (Intel Xeon).", "a learned potential's quench of 6 small cells in LAMMPS (80 atoms): 257 s on 4 vCPUs (Intel Xeon).", "r²SCAN relaxation, 6 runs (80 atoms): 21 to 40 s each on 16 vCPUs (AMD EPYC, Intel Xeon).", "r²SCAN single point, 6 runs (80 atoms): 5 to 11 s each on 16 vCPUs (AMD EPYC, Intel Xeon).", "HSE06 single point, 6 runs (80 atoms): 14 to 25 s each on 16 vCPUs (AMD EPYC)."]}